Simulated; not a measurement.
{"step": "Si2Cl6* → SiCl2SiCl3* + Cl*", "covered_by": "iPr-dad*, 1 in the cell, or 0.6 a nm²", "abbreviations": {"iPr-dad": "1,4-diisopropyl-1,4-diazabutadiene, C8H16N2"}, "face": "NiSi(111)", "about": "Part of a network of reactions for the thermal atomic layer deposition of NiSi on itself. The slab was cut from the crystal at rev-vdW-DF2's lattice (a = 5.156, b = 3.364, c = 5.600 Å), and is 8.2 Å thick, with its lowest 57% of atoms held and Ni and Si outermost. In rev-vdW-DF2 it had the lowest surface energy, by only 1 to 3%, of 39 endings of 9 low-index faces that aren't polar, each in its smallest cell, at chemical potentials midway between those of the film's equilibria with its two neighbouring solids. In rev-vdW-DF2's tests of this slab with Cl, CO and an adatom, a finer k-mesh than the energies' moved an energy of adsorption by up to 0.01 eV (0.8%), a wider cell (where the site was the same) by 0.009 eV (0.7%), and more held layers by 0.03 eV (2.3%), where the percentages are of those energies' mean size.", "method": "Plane-wave PAW DFT in our DFT code. rev-vdW-DF2 made the structures and vibrations, from starts that learned potentials proposed, and r²SCAN+rVV10, optB88-vdW and RPBE are single points on those structures. optB88-vdW is close kin to rev-vdW-DF2, so their agreement shows little. RPBE has no dispersion, so it binds large fragments too weakly, to the slab and to each other. A star marks what is adsorbed. Energies are electronic, with no zero-point energy unless they say so. PET-MAD ran with D3 dispersion. The slab is Ni56Si64, with its lowest 68 atoms held, in a cell of 1.54 nm² by 27.5 Å, with a dipole correction. Its k-mesh is 2×2 shifted for structures and 3×3 shifted for energies, which are extrapolated from a Gaussian smearing of 0.2 eV. Each energy had a search for lower electronic states. rev-vdW-DF2's also tested for a magnet, and the other methods have spin only where it found one. In a bond or a structure the slab's atoms are marked (s) and the layer's (l), and z is from the slab's highest atom under the layer alone. Atoms count as bonded within 1.22 times the sum of their covalent radii plus 0.1 Å, and hollows of different stacking aren't told apart. Wavenumbers are with the slab held still, so by the reduced mass the stretch of a bond to one of its atoms is too low, by up to about half where that atom is much the lighter. The layer is held still too, so the stretch of a heavy atom's bond to one of its light atoms can be several times too low. The layer's copies are spectators, and whatever the equation names is added to them. Every structure has that same count, which stay whole on the slab but are arranged anew, and its energy is taken against the layer alone, as its own search arranged it, which needn't be the lowest way. What is added can squeeze the spectators into the rest of a small cell, which can cost more than on a wide face at this coverage. Only a metal atom that is added, bare or in a complex, may bond to spectators, and not if one of its ligands is their like. Any other bond to one counts as another species, and so as another step. Whether such a layer would form, or last at a process's temperature, isn't tested here. Each reactant and product is at its lowest found, in a cell of its own with the whole layer. But Si2Cl6* was sought by landing the free molecule, so a lower form may lie behind a barrier. A path may pass through such a form, and the values still count from the given one.", "the_layer_alone_in_rev-vdW-DF2": {"copies_by_their_bonds": {"C to 1 Si; N to 1 Si (×2)": 1}}, "search": "The learned potential PET-MAD began 18 scans and 40 guesses with the bonds half made, tried tops in 96 further arrangements of the spectators, and refined the lowest. DFT tried 3 of its lowest paths, and a lower one may exist. Moves between sites, of the spectators too, are taken to be faster than the step.", "known_errors": ["Against 15 barriers of small molecules on Ru, Rh, Ir and NiAl, derived from measurements (three are those of functionals that match molecular beams, one of them RPBE), the mean absolute error was 0.41 eV (46% of the mean size) in rev-vdW-DF2, 0.50 (55%) in r²SCAN+rVV10, 0.35 (39%) in optB88-vdW and 0.16 (18%) in RPBE. On average rev-vdW-DF2 put the 7 from the gas 0.56 eV (77%) too low, the 5 splittings on the surface 0.29 eV (31%) too low and the 3 recombinations 0.28 eV (22%) too high. In rev-vdW-DF2, 29 differences between them of over 0.2 eV (0.87 on average) were 58% off, and 86% had the right sign. So rev-vdW-DF2 missed our pass mark (0.2 eV and 25%, with differences under 50% off and 85% right in sign). RPBE met it. Trends between faces are barely tested. No measured case had a halogen, a precursor or a large ligand, or was on Mo or a silicide.", "That check is of clean faces. Among spectators only two values were checked, water's binding among O on Ru and CO's barrier to burning among O on Rh (with 0.44 of a layer, against the measured 0.5), and the mean absolute error was 0.18 eV (20% of the mean size) in rev-vdW-DF2, 0.33 (37%) in r²SCAN+rVV10, 0.18 (21%) in optB88-vdW and 0.27 (30%) in RPBE. These are too few for a pass.", "A lower arrangement may exist. A fragment that is no step's reactant has seldom had such a start.", "Of 161 random states and tops on covered faces, a search twice as long from another seed found one lower by over 0.1 eV for 29 (18%), by 1.12 eV at most, and only a higher one for 25. It found one for 1 of the 2 that had none.", "In 14 random cases with no spin in the narrower cells, VASP's r²SCAN+rVV10 gave the saddles' heights over their two ends within 0.008 eV of this program's on average (1.0% of their mean size), and 0.04 eV at worst."], "outcome": "The top is a saddle that was converged on DFT's forces, with a negative curvature along its mode. DFT relaxations from its two sides gave the structures before and after it. Those could stop at 0.05 eV/Å, so either may be a shelf and no true minimum.", "top_above_the_reactants_eV": {"covered": {"rev-vdW-DF2": 0.55, "r²SCAN+rVV10": 0.63, "optB88-vdW": 0.58, "RPBE": 1.04, "range": "0.49 eV, 70% of their mean size (0.08 eV without RPBE)"}, "clean": {"rev-vdW-DF2": 0.41, "r²SCAN+rVV10": 0.53, "optB88-vdW": 0.45, "RPBE": 0.88}}, "top_above_the_free_molecule_eV": {"covered": {"rev-vdW-DF2": -0.11, "r²SCAN+rVV10": -0.06, "optB88-vdW": -0.3, "RPBE": 1.47, "range": "1.77 eV, 365% of their mean size (0.24 eV without RPBE)", "signs": "differ, but only by RPBE's"}, "clean": {"rev-vdW-DF2": -0.13, "r²SCAN+rVV10": -0.05, "optB88-vdW": -0.26, "RPBE": 1.27}}, "rise_of_the_top_from_the_clean_face_eV": {"rev-vdW-DF2": 0.02, "r²SCAN+rVV10": -0.01, "optB88-vdW": -0.04, "RPBE": 0.2, "range": "0.24 eV, of values near zero (0.06 eV without RPBE)", "signs": "differ, but only by RPBE's"}, "rates": {"about": "By transition-state theory, at kT/h over the highest in free energy of the top and the two sides, with no tunnelling, diffusion or count of equivalent paths. Where two fragments meet, a constant is per site, and is to be multiplied by both coverages. The adsorbate's atoms vibrate harmonically on a rigid slab, with imaginary modes and those under 50 cm⁻¹ raised to that, which understates the entropy of what is loosely bound. They leave out the layer's own vibrations and the entropy of its arrangements. The products apart have no energy here, so no rise to them is counted.", "°C": [200, 300, 400], "forward": {"rev-vdW-DF2_zero_point_change_to_the_top_eV": -0.03, "rev-vdW-DF2_prefactor_over_the_top_at_300_°C_per_s": "3.1e+12", "log10_rate_constant_per_s": {"rev-vdW-DF2": [6.9, 7.9, 8.6], "r²SCAN+rVV10": [6.1, 7.3, 8.1], "optB88-vdW": [6.6, 7.7, 8.4], "RPBE": [1.7, 3.6, 5.0], "range": [5.2, 4.3, 3.6], "range_without_RPBE": [0.8, 0.6, 0.5]}}, "from_the_gas": {"about": "Of an ideal gas that is trapped at every collision, and then either leaves or takes this step, on 15 sites a nm². It assumes a free way to where the path begins, which may be a ready hole in the layer, so the real chance may be orders of magnitude lower.", "collisions_per_site_and_s_at_10_Pa": [4900.0, 4500.0, 4100.0], "log10_chance_per_collision_if_the_way_in_is_free": {"rev-vdW-DF2": [-3.7, -3.7, -3.7], "r²SCAN+rVV10": [-4.3, -4.2, -4.1], "optB88-vdW": [-1.7, -2.1, -2.3], "RPBE": [-20.5, -17.6, -15.5], "range": [18.8, 15.5, 13.2], "range_without_RPBE": [2.6, 2.1, 1.8]}}}, "in_rev-vdW-DF2": {"apart": {"Si2Cl6*": "it lies clear of the slab", "Cl*": "Cl to 1 Si"}, "along_the_path": {"before": {"eV_against_the_top_on_the_structures_mesh": -0.56, "parting_Si2–Cl4_Å": 2.05, "bonded": "it lies clear of the slab"}, "top": {"eV_against_the_top_on_the_structures_mesh": 0.0, "parting_Si2–Cl4_Å": 2.2, "bonded": "Cl to 1 Si"}, "after": {"eV_against_the_top_on_the_structures_mesh": -1.89, "parting_Si2–Cl4_Å": 3.95, "bonded": "Si to 1 Si; Cl to 1 Si"}}, "at_the_top": {"bonds_to_the_slab_Å": {"Cl4–Si(s)": [2.59]}, "own_bonds_Å": {"Cl1–Si2": 2.06, "Si2–Cl3": 2.11, "Si2–Cl4": 2.2, "Si2–Si5": 2.39, "Si5–Cl6": 2.07, "Si5–Cl7": 2.07, "Si5–Cl8": 2.06}, "bader_charge_e": -0.39, "bader_charges_e": {"Cl1": -0.73, "Si2": 1.89, "Cl3": -0.71, "Cl4": -0.69, "Si5": 2.05, "Cl6": -0.74, "Cl7": -0.74, "Cl8": -0.71}, "work_function_eV": {"the_layer_alone": 3.88, "with_it": 4.33}, "wavenumbers_cm-1": "123i 17 28 32 40 43 53 71 88 101 116 128 135 168 179 196 218 254 365 424 492 529 534 542", "to_the_nearest_spectators_Å": ["Cl7–H(l) 2.73"], "structure_Å": "Cl1 0.00 0.00 2.79; Si2 1.03 -1.75 3.16; Cl3 0.52 -2.29 5.13; Cl4 -0.14 -3.42 2.33; Si5 3.28 -1.19 3.69; Cl6 4.00 0.37 2.55; Cl7 4.51 -2.84 3.43; Cl8 3.53 -0.58 5.65; Si(s) -0.30 -4.14 -0.15; H(l) 5.50 -5.35 3.06"}}, "notes": ["Some of the clean face's values are from a cell of another width.", "In RPBE the reactant lies above the free molecule at this structure, so barriers and rates from that state mean little there."], "run_times": ["a search for a fragment's layers with the learned potential PET-MAD (276 atoms): 7,691 s on 16 vCPUs (AMD EPYC).", "anneals by molecular dynamics, and relaxations with a learned potential, and not DFT (146 atoms): 81 s on one shared H100.", "relaxations with a learned potential, and not DFT (146 atoms): 2 s on one shared H100.", "rev-vdW-DF2 relaxation of a slab in our DFT code, 4 runs (146 atoms): 213 to 655 s each on 16 vCPUs (AMD EPYC).", "rev-vdW-DF2 single point on a slab in our DFT code, with a search for lower electronic states, 3 runs (146 to 154 atoms): 67 to 916 s each on 16 vCPUs (AMD EPYC, Intel Xeon).", "a search for a fragment's poses with the learned potential PET-MAD (128 atoms): 609 s on 16 vCPUs (AMD EPYC).", "a search for a step's saddles with the learned potential PET-MAD, 2 runs (128 to 154 atoms): 1,497 to 4,255 s each on 16 vCPUs (AMD EPYC).", "a search for a fragment's poses among spectators with the learned potential PET-MAD (154 atoms): 535 s on 16 vCPUs (AMD EPYC).", "rev-vdW-DF2 search for a saddle and its ends in our DFT code, with the learned potential PET-MAD choosing the steps (154 atoms): 3,668 s on 16 vCPUs (Intel Xeon).", "r²SCAN+rVV10 single point on a slab in our DFT code, with a search for lower electronic states, 2 runs (146 to 154 atoms): 491 to 1,013 s each on 16 vCPUs (AMD EPYC, Intel Xeon).", "optB88-vdW single point on a slab in our DFT code, with a search for lower electronic states, 2 runs (146 to 154 atoms): 128 to 274 s each on 16 vCPUs (AMD EPYC, Intel Xeon).", "RPBE single point on a slab in our DFT code, with a search for lower electronic states, 2 runs (146 to 154 atoms): 86 to 100 s each on 16 vCPUs (AMD EPYC).", "rev-vdW-DF2 force constants of an adsorbate by finite differences in our DFT code, 2 runs (154 atoms): 646 to 2,071 s each on 16 vCPUs (AMD EPYC, Intel Xeon)."]}